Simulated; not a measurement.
{"formula": "YPt7", "space_group": "Fm-3m", "property": "orbital make-up of the electronic states", "method": {"name": "r²SCAN, with Löwdin's projections of the states", "program": "our DFT code", "known_error": "In our tests on 61 crystals, our DFT code and VASP agreed within 0.05 eV on a centre and 1 point on a share nine times in ten, but another choice of orbitals often changes a share by 10 to 60% of itself, and typically moves a centre by 0.1 eV, or by 0.3 for an early metal's d and 0.7 for a metal's p."}, "notes": ["Our DFT code projects the states on free atoms' orbitals, made orthogonal by Löwdin's method, and our own script averages over energy, so counts and shares are approximate.", "A shell's centre is the mean energy of the middle 80% of its filled states, over all its element's atoms, and its marks are the means around their 10% and 90% points. Its count includes its share of the bonds, so a formally empty shell has one too.", "Energies are from the Fermi level, and states are counted down to −12 eV, or −17 for Y 4d. A shell may have gaps between its marks, so its centre is a mean and needn't be a level. Weight in a distant band can pull a mark far out, and the centre too.", "Densities of states are of both spins, and are converged to about 5%, except beside narrow peaks and in dips. Those at the Fermi level are averaged over about 0.1 eV, so beside a steep edge they take in its tail.", "The rest of the states lies in shells that aren't named, such as most elements' outer s, or in no orbital, as between the atoms. Most metals' empty p shells aren't projected on, so their neighbours' counts and shares take in part of that weight.", "The d shell of Y is wide enough to take in part of the neighbours' states, so its weight in the filled states and at the Fermi level can be too high.", "These states are calculated without spin–orbit coupling, which would split Pt 5d."], "structure": {"cell": {"a": 8.035}, "sites": [["Y", "4a", 0, 0, 0], ["Pt", "4b", 0.5, 0.5, 0.5], ["Pt", "24d", 0, 0.25, 0.25]], "relaxed_in": "r²SCAN", "starting_structure": "a calculated one from the Alexandria database"}, "values": {"filled_shells": {"Y 4d": {"electrons_per_atom": 2.2, "centre_eV": -4.09, "lower_mark_eV": -6.3, "upper_mark_eV": -1.5}, "Pt 5d": {"electrons_per_atom": 9.0, "centre_eV": -3.24, "lower_mark_eV": -5.6, "upper_mark_eV": -0.8}}, "states_at_the_fermi_level_per_eV_per_atom": 1.08, "mean_states_per_eV_per_atom_in_ranges_from_the_fermi_level": {"−1.5 to 0 eV": 1.04, "−0.3 to 0 eV": 1.3, "0 to 0.3 eV": 0.73, "0 to 1.5 eV": 0.41}, "shares_at_the_fermi_level_percent": {"Pt 5d": 93, "Y 4d": 1, "the rest": 6}, "states_at_the_fermi_level_per_eV_per_atom_of_its_element": {"Y 4d": 0.11, "Pt 5d": 1.15}}, "ground_state": {"method": "r²SCAN", "program": "our DFT code", "energy_above_hull_meV_per_atom": 53, "magnetic_order": "none"}, "notes_on_the_results": {"notes": ["Within 1.5 eV of the Fermi level the density of states, per eV and atom and averaged over about 0.1 eV, is highest (1.32) at −0.15 eV. Within 1.5 eV of the Fermi level it is lowest (0.11) at the upper end of that range."]}, "run_times": {"this_property": ["Our DFT code, r²SCAN single point with density of states (8 atoms, 8×8×8 k-mesh, 14×14×14 k-mesh for the density of states): 17 s on 4 vCPUs (AMD EPYC)."]}}